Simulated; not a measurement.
{"series": "Rh(C2H5)(PF3)2* + H* → Rh(PF3)2* + C2H6*, on the clean faces of conductors", "what_changes": "the face", "about": "These values are gathered from the members' own records, and the series may have further members that aren't given here. A pair of members is compared in the methods that have both. The methods disagree on it if two put it in opposite orders, each by more than any stated margin, and it's otherwise too close to tell if one is within that margin. Signs are counted likewise. A percentage is null where the mean size is within the margin. Agreement between methods doesn't show that they're right.", "quantities": [{"quantity": "the reaction's energy, in eV", "methods_and_checks": ["Plane-wave PAW DFT. rev-vdW-DF2 made the structures and vibrations, from starts that learned potentials proposed, and r²SCAN+rVV10, optB88-vdW and RPBE are single points on those structures. optB88-vdW is close kin to rev-vdW-DF2, so their agreement shows little, and RPBE has no dispersion, so it binds large fragments too weakly. A star marks what is adsorbed. Each fragment is alone in its cell on a clean face, where a film that grows is crowded and rough. Energies are electronic, with no zero-point energy unless they say so. Against 9 binding energies of H, O and small molecules on Ru, Rh and Ir, derived from measurements, the mean absolute error was 0.33 eV (29% of the mean size) in rev-vdW-DF2, 0.49 (43%) in r²SCAN+rVV10, 0.33 (29%) in optB88-vdW and 0.29 (25%) in RPBE. In rev-vdW-DF2, all of them were too strong. RPBE's error is mostly that of NH₃ and two alkanes, which it binds too weakly or not at all. In rev-vdW-DF2, 7 differences between them of over 0.2 eV (0.61 on average) were 25% off, and 100% had the right sign. So rev-vdW-DF2 missed our pass mark (0.2 eV and 25%, with differences under 50% off and 85% right in sign). Trends between faces are barely tested. No measured case had a halogen, a precursor or a large ligand, or was on Mo or a compound. In all 26 whole reactions that were checked against tabulated enthalpies (of metal halides, carbonyls and RuO₄), all four methods put the way from the gaseous precursor to the film too far uphill, by a mean 1.6 to 1.9 eV a molecule (47% to 57% of the mean size). Their spread doesn't show this error, and how it's shared among the steps is unknown."], "members": [{"member": "Rh(111)", "rev-vdW-DF2": 0.07, "r²SCAN+rVV10": 0.28, "optB88-vdW": -0.03, "RPBE": -0.44}, {"member": "RhAl(110)", "rev-vdW-DF2": -0.71, "r²SCAN+rVV10": -0.66, "optB88-vdW": -0.81, "RPBE": -1.17}], "agreement": {"margin": 0.05, "all methods but RPBE": {"on_each_member's_sign": {"agree": 1, "disagree": 0, "too_close_to_tell": 1}, "on_each_pair's_order": {"agree": 1, "disagree": 0}}, "all methods": {"on_each_member's_sign": {"agree": 1, "disagree": 1}, "on_each_pair's_order": {"agree": 1, "disagree": 0}}, "r²SCAN+rVV10 against rev-vdW-DF2": {"on_each_member's_sign": {"agree": 2, "disagree": 0}, "on_each_pair's_order": {"agree": 1, "disagree": 0}, "mean_difference": 0.13, "mean_absolute_difference_as_percent_of_the_mean_size": 33.3, "mean_absolute_difference_in_changes_between_members_as_percent_of_their_mean_size": 20.5}, "optB88-vdW against rev-vdW-DF2": {"on_each_member's_sign": {"agree": 1, "disagree": 0, "too_close_to_tell": 1}, "on_each_pair's_order": {"agree": 1, "disagree": 0}, "mean_difference": -0.1, "mean_absolute_difference_as_percent_of_the_mean_size": 25.6, "mean_absolute_difference_in_changes_between_members_as_percent_of_their_mean_size": 0.0}, "RPBE against rev-vdW-DF2": {"on_each_member's_sign": {"agree": 1, "disagree": 1}, "on_each_pair's_order": {"agree": 1, "disagree": 0}, "mean_difference": -0.485, "mean_absolute_difference_as_percent_of_the_mean_size": 124.4, "mean_absolute_difference_in_changes_between_members_as_percent_of_their_mean_size": 6.4}}}, {"quantity": "the barrier, as the rise from the reactants to the highest of them, the top and the products, in eV", "methods_and_checks": ["Plane-wave PAW DFT. rev-vdW-DF2 made the structures and vibrations, from starts that learned potentials proposed, and r²SCAN+rVV10, optB88-vdW and RPBE are single points on those structures. optB88-vdW is close kin to rev-vdW-DF2, so their agreement shows little, and RPBE has no dispersion, so it binds large fragments too weakly. A star marks what is adsorbed. Each fragment is alone in its cell on a clean face, where a film that grows is crowded and rough. Energies are electronic, with no zero-point energy unless they say so. Against 15 barriers of small molecules on Ru, Rh, Ir and NiAl, derived from measurements (three are those of functionals that match molecular beams, one of them RPBE), the mean absolute error was 0.41 eV (46% of the mean size) in rev-vdW-DF2, 0.50 (55%) in r²SCAN+rVV10, 0.35 (39%) in optB88-vdW and 0.16 (18%) in RPBE. On average rev-vdW-DF2 put the 7 from the gas 0.56 eV (77%) too low, the 5 splittings on the surface 0.29 eV (31%) too low and the 3 recombinations 0.28 eV (22%) too high. In rev-vdW-DF2, 29 differences between them of over 0.2 eV (0.87 on average) were 58% off, and 86% had the right sign. So rev-vdW-DF2 missed our pass mark (0.2 eV and 25%, with differences under 50% off and 85% right in sign). RPBE met it. Trends between faces are barely tested. No measured case had a halogen, a precursor or a large ligand, or was on Mo or a silicide. In all 26 whole reactions that were checked against tabulated enthalpies (of metal halides, carbonyls and RuO₄), all four methods put the way from the gaseous precursor to the film too far uphill, by a mean 1.6 to 1.9 eV a molecule (47% to 57% of the mean size). Their spread doesn't show this error, and how it's shared among the steps is unknown."], "members": [{"member": "Rh(111)", "rev-vdW-DF2": 0.71, "r²SCAN+rVV10": 0.84, "optB88-vdW": 0.71, "RPBE": 0.66}, {"member": "RhAl(110)", "rev-vdW-DF2": 0.42, "r²SCAN+rVV10": 0.46, "optB88-vdW": 0.41, "RPBE": 0.35}], "agreement": {"margin": 0.05, "all methods but RPBE": {"on_each_member's_sign": {"agree": 2, "disagree": 0}, "on_each_pair's_order": {"agree": 1, "disagree": 0}}, "all methods": {"on_each_member's_sign": {"agree": 2, "disagree": 0}, "on_each_pair's_order": {"agree": 1, "disagree": 0}}, "r²SCAN+rVV10 against rev-vdW-DF2": {"on_each_member's_sign": {"agree": 2, "disagree": 0}, "on_each_pair's_order": {"agree": 1, "disagree": 0}, "mean_difference": 0.085, "mean_absolute_difference_as_percent_of_the_mean_size": 15.0, "mean_absolute_difference_in_changes_between_members_as_percent_of_their_mean_size": 31.0}, "optB88-vdW against rev-vdW-DF2": {"on_each_member's_sign": {"agree": 2, "disagree": 0}, "on_each_pair's_order": {"agree": 1, "disagree": 0}, "mean_difference": -0.005, "mean_absolute_difference_as_percent_of_the_mean_size": 0.9, "mean_absolute_difference_in_changes_between_members_as_percent_of_their_mean_size": 3.4}, "RPBE against rev-vdW-DF2": {"on_each_member's_sign": {"agree": 2, "disagree": 0}, "on_each_pair's_order": {"agree": 1, "disagree": 0}, "mean_difference": -0.06, "mean_absolute_difference_as_percent_of_the_mean_size": 10.6, "mean_absolute_difference_in_changes_between_members_as_percent_of_their_mean_size": 6.9}}}]}